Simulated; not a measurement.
{"material": "PtTe₂ on ZnPS₃", "family": "stacked monolayers of unlike semiconductors", "design": {"first": "ZnPS3", "second": "PtTe2"}, "what": "The band offsets of one monolayer on another. The barrier for an electron is the second sheet's conduction edge less the first's, and for a hole the first's valence edge less the second's. Where a sheet's two faces are of different elements, the one named last faces the other sheet. A polar sheet's free structure may be given either way up. No sheet's stability was tested. Structures are Cartesian, in Å.", "method": "Each free sheet is relaxed in r²SCAN+rVV10 within its structure type, after a rough relaxation in PBEsol. Its band edges against the vacuum are HSE06's, with r²SCAN's shift by spin–orbit coupling. A slightly strained common cell, relaxed in r²SCAN+rVV10, adds the dipole that joining makes. It stands for a twisted or incommensurate stack, on which the spacing and binding depend. The sheets' mixing of states and screening of each other are left out, as are excitons, and an alloy is one ordered cell. All is in VASP, without spin polarisation.", "check_against_measurements": {"summary": "No barrier for electrons was scored against a measurement in this family. Five between dichalcogenides of Mo, W or Pt were missed by 0.07 eV on average (Baranowski 2017, Li 2021, Catanzaro 2023, Zhao 2024, Zhang 2025). The one that was found for another sheet, from MoS₂ into BN, is converted from two measurements for holes that disagree (Xing 2020, Huberich 2026), and the calculation is 1.3 eV under their mean. The barrier for holes failed its check, mostly through doubtful measurements that it missed by up to 2.8 eV, as from WSe₂ into SnS₂ (Zribi 2019). It was 0.4 to 0.5 eV too small into BN from three dichalcogenides (Ulstrup 2019, Sushko 2020, Magorrian 2022), and 0.4 too large from MoSe₂ into PbI₂ (Xiao 2020). From WS₂ into GaS it is 0.97 eV, against 0.58 for stoichiometric GaS and 0.92 for a sulphur-poor film (Lu 2021). The least change below is a guess from those misses. No binding energy was checked.", "properties": {"barrier for electrons": {"bar": "unchecked", "least_change_taken_as_resolved": "0.6 eV"}}, "failed": {"barrier for holes": "an error in a change of 1.12 eV, against a bar of 0.35 and 1.07 for predicting no change, mostly through three doubtful measurements among nine"}}, "caution": "Some of these results are doubtful; see the notes after them.", "first": {"name": "ZnPS3", "formula": "ZnPS3", "structure_type": "a honeycomb of cations around pairs of P, like FePS₃", "edges_against_the_facing_vacuum_eV": {"r2SCAN": {"valence": -6.322, "conduction": -3.535}, "HSE06": {"valence": -6.744, "conduction": -3.314}, "HSE06_with_spin_orbit_shift": {"valence": -6.748, "conduction": -3.318}}, "edges_in_this_cell's_zone": ["K", "Γ"], "gap_eV": 3.43, "least_direct_gap_eV": 3.683, "vacuum_rise_from_far_to_facing_side_eV": 0.0, "before_relaxing": {"symbols": ["Zn", "P", "S", "Zn", "P", "S", "S", "S", "S", "S"], "cell": [[6.01046, -0.0, 0.0], [-3.00523, 5.205211, 0.0], [0.0, 0.0, 17.233791]], "positions": [[-0.002636, 3.471663, 8.616895], [-0.002636, 0.001522, 7.511393], [1.977072, 0.001522, 7.0], [3.002595, 1.736592, 8.616895], [3.002595, 5.206733, 9.722397], [3.992448, 3.492256, 10.233791], [0.987218, 1.715998, 10.233791], [1.022887, 5.206733, 10.233791], [2.012741, 3.492256, 7.0], [-0.992489, 1.715998, 7.0]]}, "relaxed": {"symbols": ["Zn", "P", "S", "Zn", "P", "S", "S", "S", "S", "S"], "cell": [[5.941912, 0.0, 0.0], [-2.970956, 5.145847, 0.0], [0.0, 0.0, 17.199653]], "positions": [[-0.002606, 3.432069, 8.599826], [5.939306, 0.001505, 7.505527], [1.957733, 0.001505, 6.999999], [2.96835, 1.716787, 8.599826], [5.939306, 0.001505, 9.694125], [3.948519, 3.449649, 10.199653], [0.977563, 1.699208, 10.199653], [3.978968, 0.001505, 10.199653], [1.988181, 3.449649, 6.999999], [4.959137, 1.699208, 6.999999]]}}, "second": {"name": "PtTe2", "formula": "PtTe2", "structure_type": "octahedra, like CdI₂", "edges_against_the_facing_vacuum_eV": {"r2SCAN": {"valence": -4.886, "conduction": -4.085}, "HSE06": {"valence": -4.987, "conduction": -3.945}, "HSE06_with_spin_orbit_shift": {"valence": -4.587, "conduction": -3.94}}, "edges_in_this_cell's_zone": ["Γ", "0.79 Å⁻¹ from Γ"], "gap_eV": 0.646, "least_direct_gap_eV": 1.376, "vacuum_rise_from_far_to_facing_side_eV": 0.0, "before_relaxing": {"symbols": ["Te", "Pt", "Te"], "cell": [[3.9182, 0.0, 0.0], [-1.9591, 3.393261, 0.0], [0.0, 0.0, 17.092035]], "positions": [[0.0, 2.262174, 7.0], [0.0, 0.0, 8.546017], [1.9591, 1.131087, 10.092035]]}, "relaxed": {"symbols": ["Te", "Pt", "Te"], "cell": [[3.96068, 0.0, 0.0], [-1.98034, 3.43005, 0.0], [0.0, 0.0, 16.809308]], "positions": [[-0.0, 2.2867, 7.0], [-0.0, 0.0, 8.404654], [1.98034, 1.14335, 9.809308]]}}, "alignment": "type I, with both carriers lowest in PtTe₂", "barriers_from_first_into_second_eV": {"electron": -0.532, "hole": -2.252}, "stack": {"principal_strains": [[0.0091, 0.0091], [-0.0089, -0.0089]], "spacing_A": 3.671, "rigid_binding_meV_per_A2": 13.55, "rise_of_second_sheet_by_the_dipole_eV": 0.091, "before_relaxing": {"symbols": ["Zn", "P", "S", "Zn", "P", "S", "S", "S", "S", "S", "Zn", "P", "S", "Zn", "P", "S", "S", "S", "S", "S", "Zn", "P", "S", "Zn", "P", "S", "S", "S", "S", "S", "Te", "Pt", "Te", "Te", "Pt", "Te", "Te", "Pt", "Te", "Te", "Pt", "Te", "Te", "Pt", "Te", "Te", "Pt", "Te", "Te", "Pt", "Te"], "cell": [[10.385757, 0.0, 0.0], [-5.192878, 8.994329, 0.0], [0.0, 0.0, 23.500962]], "positions": [[3.463437, 5.998849, 8.599827], [0.001519, 0.00263, 7.505528], [0.001519, 4.020593, 7.0], [1.732478, 3.000739, 8.599827], [0.001519, 0.00263, 9.694126], [3.481178, 2.011612, 10.199654], [1.714739, 5.009722, 10.199654], [0.001519, 1.980885, 10.199654], [3.481178, 3.989867, 7.0], [1.714738, 0.991757, 7.0], [3.463437, 0.00263, 8.599827], [5.194397, 3.000739, 7.505528], [5.194398, 7.018703, 7.0], [-3.4604, 5.998849, 8.599827], [5.194397, 3.000739, 9.694126], [-1.7117, 5.009722, 10.199654], [-3.47814, 8.007831, 10.199654], [5.194397, 4.978994, 10.199654], [-1.7117, 6.987977, 7.0], [6.907617, 3.989867, 7.0], [-1.729441, 3.000739, 8.599827], [0.001519, 5.998849, 7.505528], [5.194397, 1.022484, 7.0], [6.925356, 0.00263, 8.599827], [0.001519, 5.998849, 9.694126], [3.481178, 8.007831, 10.199654], [6.907617, 2.011612, 10.199654], [0.001519, 7.977104, 10.199654], [8.674056, 0.991757, 7.0], [1.714739, 6.987977, 7.0], [6.244718, 1.026603, 16.500962], [7.728398, 2.739808, 15.096308], [5.502879, 3.16811, 13.691654], [3.277359, 3.596411, 16.500962], [4.761039, 5.309617, 15.096308], [2.53552, 5.737918, 13.691654], [-2.657358, 8.736028, 16.500962], [4.019199, 1.454904, 15.096308], [1.79368, 1.883206, 13.691654], [0.31, 6.166219, 16.500962], [1.79368, 7.879425, 15.096308], [-0.431839, 8.307726, 13.691654], [-0.43184, 2.311507, 16.500962], [1.05184, 4.024712, 15.096308], [-1.173679, 4.453014, 13.691654], [4.019199, 7.451123, 16.500962], [0.31, 0.17, 15.096308], [8.470237, 0.598301, 13.691654], [6.986558, 4.881315, 16.500962], [-1.915519, 6.594521, 15.096308], [6.244719, 7.022822, 13.691654]]}, "relaxed": {"symbols": ["Zn", "P", "S", "Zn", "P", "S", "S", "S", "S", "S", "Zn", "P", "S", "Zn", "P", "S", "S", "S", "S", "S", "Zn", "P", "S", "Zn", "P", "S", "S", "S", "S", "S", "Te", "Pt", "Te", "Te", "Pt", "Te", "Te", "Pt", "Te", "Te", "Pt", "Te", "Te", "Pt", "Te", "Te", "Pt", "Te", "Te", "Pt", "Te"], "cell": [[10.385757, 0.0, 0.0], [-5.192878, 8.994329, 0.0], [0.0, 0.0, 23.711386]], "positions": [[3.463337, 5.997354, 8.595379], [0.001393, 0.002975, 7.501663], [0.001571, 4.032263, 7.00106], [1.730936, 2.998764, 8.595384], [0.001538, 0.003, 9.691509], [3.494433, 2.017148, 10.197366], [1.698017, 5.008558, 10.187692], [-0.002248, 1.969552, 10.193637], [3.493053, 3.98339, 7.004974], [1.702194, 0.987418, 7.002669], [3.461514, 0.001098, 8.593913], [5.195031, 3.001287, 7.504943], [5.196013, 7.032805, 7.003458], [-3.461179, 5.997075, 8.59459], [5.195356, 3.001143, 9.694415], [-1.709466, 5.022216, 10.178334], [-3.48228, 8.020598, 10.185923], [5.193108, 4.969626, 10.194771], [-1.6998, 6.98245, 7.0], [6.895525, 3.983934, 7.002661], [-1.730889, 2.998088, 8.594834], [0.000824, 5.997823, 7.49714], [5.194467, 1.036907, 7.004397], [6.924568, 0.00084, 8.594143], [0.000265, 5.99717, 9.683117], [3.494214, 8.007591, 10.19231], [6.899986, 2.01708, 10.194207], [0.008186, 7.964293, 10.177902], [8.685124, 0.985075, 7.003248], [1.704312, 6.980507, 7.002075], [6.244484, 1.027715, 16.708708], [7.728293, 2.739294, 15.283877], [5.500436, 3.168786, 13.857896], [3.277588, 3.597347, 16.711386], [4.760938, 5.309425, 15.28641], [2.540424, 5.740871, 13.860488], [-2.657881, 8.736367, 16.706623], [4.017828, 1.456486, 15.286324], [1.795751, 1.883622, 13.856677], [0.310797, 6.167039, 16.706813], [1.794452, 7.880784, 15.284014], [-0.435833, 8.311985, 13.867058], [-0.43187, 2.311674, 16.705703], [1.053625, 4.025106, 15.28471], [-1.168088, 4.449646, 13.864868], [4.019911, 7.451019, 16.707297], [0.310191, 0.170147, 15.281567], [8.46973, 0.601879, 13.856953], [6.986673, 4.880549, 16.709545], [-1.915599, 6.593695, 15.284507], [6.240824, 7.016996, 13.859993]]}}, "notes_on_the_results": {"warnings": ["One barrier is too near zero for this method to settle the type of alignment."]}, "run_times": ["r²SCAN+rVV10 relaxation of a free sheet in VASP, on 6×6 k-points (10 atoms): 965 s on 16 vCPUs (AMD EPYC).", "r²SCAN and HSE06 bands of a free sheet in VASP, on 6×6 k-points (10 atoms): 198 s on 60 vCPUs (AMD EPYC).", "r²SCAN bands of a free sheet with spin–orbit coupling in VASP, on 6×6 k-points (10 atoms): 126 s on 60 vCPUs (Intel Xeon).", "r²SCAN+rVV10 relaxation of a free sheet in VASP, on 8×8 k-points (3 atoms): 242 s on 16 vCPUs (AMD EPYC).", "r²SCAN and HSE06 bands of a free sheet in VASP, on 12×12 k-points (3 atoms): 158 s on 16 vCPUs (Intel Xeon).", "r²SCAN bands of a free sheet with spin–orbit coupling in VASP, on 24×24 k-points (3 atoms): 163 s on 16 vCPUs (Intel Xeon).", "r²SCAN+rVV10 search for the stack's spacing in VASP, on 2×2 k-points (51 atoms): 4,922 s on 16 vCPUs (AMD EPYC).", "r²SCAN+rVV10 relaxation of the stack in VASP, on 2×2 k-points (51 atoms): 1,111 s on 16 vCPUs (Intel Xeon).", "r²SCAN+rVV10 energy and dipole of the stack in VASP, on 2×2 k-points (51 atoms): 308 s on 16 vCPUs (AMD EPYC).", "r²SCAN+rVV10 energy and dipole of the stack's lower sheet in VASP, on 2×2 k-points (30 atoms): 309 s on 16 vCPUs (AMD EPYC).", "r²SCAN+rVV10 energy and dipole of the stack's upper sheet in VASP, on 2×2 k-points (21 atoms): 235 s on 16 vCPUs (AMD EPYC)."]}